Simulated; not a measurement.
{"formula": "LiMgPtSn", "space_group": "F-43m", "property": "plasma frequency and Fermi velocity", "method": {"name": "r²SCAN", "program": "The DFT code and BoltzTraP2 26.3.1", "known_error": "In our tests on 28 metals, its plasma frequencies missed the measured ones by 13% in the median and were mostly too high, most of all in the magnets Fe and FeSn, at 1.7 and 2.6 times the measured."}, "notes": ["BoltzTraP2 interpolated the bands from 120 irreducible k-points. The sums over the Fermi surface are at 300 K, without spin–orbit coupling. The plasma frequency is Drude's, unscreened. All electrons are taken to have one mean free path λ, which isn't calculated. Correlations that make electrons heavier are left out."], "values": {"plasma_frequency_eV": 6.69, "rms_fermi_velocity_1e5_m_per_s": 10.5, "resistivity_times_mean_free_path_1e-16_ohm_m2": 11.8}, "structure": {"cell": {"a": 6.439}, "sites": [["Li", "4a", 0, 0, 0], ["Mg", "4c", 0.25, 0.25, 0.25], ["Pt", "4b", 0.5, 0.5, 0.5], ["Sn", "4d", 0.75, 0.75, 0.75]], "relaxed_in": "r²SCAN", "starting_structure": "a measured one from the Crystallography Open Database"}, "ground_state": {"method": "r²SCAN", "program": "dft", "energy_above_hull_meV_per_atom": 0, "magnetic_order": "none"}, "run_times": {"this_property": ["r²SCAN single point with band energies, 3 runs (4 atoms, 9×9×9 k-mesh): from 6 s (bands at 120 k-points) to 15 s (bands at 320 k-points) on 4 vCPUs (AMD EPYC), summing to 28 s.", "BoltzTraP2, band interpolation and Boltzmann transport, 2 runs (4 atoms, 3 bands): 7 s (47 irreducible k-points) and 7 s (120 irreducible k-points) on 4 vCPUs (AMD EPYC).", "Together these used 2.8 vCPU-minutes."]}}